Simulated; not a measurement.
{"formula": "BaSr3Pd", "space_group": "Cmc2_1", "property": "Bader charges", "method": {"name": "r²SCAN+rVV10, with Bader's analysis of the density", "program": "our DFT code", "known_error": "In our tests on over 100 crystals, our DFT code's and VASP's mean charges of an element differed by 0.01 e in the median, and by about 0.3 e at most, in perchlorates, where our DFT code's match a calculation with all the electrons."}, "notes": ["Sites are numbered by element in the order of the structure's list, and are given only where an element's atoms differ by 0.05 e or more.", "A Bader charge is not an oxidation state: in a salt it's usually smaller, and in an alloy it also counts how the atoms share the space.", "Our own script averages the atoms' charges, and gives any maximum of the density on a bond between two like atoms of a non-metal or metalloid to those atoms."], "caution": "Some of these results are doubtful; see the notes after them.", "values": {"mean_charges_e": null}, "structure": {"cell": {"a": 8.618, "b": 15.171, "c": 7.2}, "sites": [["Ba", "4a", 0, 0.0843, 0], ["Sr", "4a", 0, 0.4156, 0.4681], ["Sr", "8b", 0.2473, 0.3287, 0.9849], ["Pd", "4a", 0, 0.2503, 0.2389]], "relaxed_in": "r²SCAN+rVV10", "starting_structure": "a calculated one from the Open Quantum Materials Database"}, "ground_state": {"method": "r²SCAN+rVV10", "program": "our DFT code", "energy_above_hull_meV_per_atom": 5, "magnetic_order": "ferromagnetic", "kind_of_order_is_decided_in_this_method": false}, "notes_on_the_results": {"notes": ["A run for this analysis departs from the ground state's: a moment differs by 0.21 μB. So one of the two isn't converged, or they are in different states. For that reason its figures, which follow, don't count as the crystal's values.", "Bader charges, in e, as each element's mean: Ba +0.59, Sr +0.62 and Pd −2.44.", "Where an element's atoms differ, their charges by site are: Sr1 +0.27 and Sr2 +0.79.", "The atoms' regions have mean volumes, in Å³, of: Ba 48.8, Sr 43.0 and Pd 57.6.", "The remaining notes are on the crystal's structure and ground state.", "The magnetic order is undecided, since no order with opposed spins was tried. DFT often gives a metal weak moments that the real one lacks, so this one's may not be real."]}, "run_times": {"this_property": ["Our DFT code, r²SCAN+rVV10 single point with Bader charges (10 atoms, 192 k-points, spin-polarised): 6.9 min on 16 vCPUs (Intel Xeon)."]}}